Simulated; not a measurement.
{"formula": "Fe3AuO", "space_group": "Cmcm", "property": "electric field gradients and quadrupole couplings", "method": {"name": "r²SCAN", "program": "dft", "known_error": "These runs use the DFT code's usual PAW data, as the ground state did."}, "notes": ["The gradients are for atoms at rest. Vzz is the tensor's principal value of largest size. A coupling is the size of eQVzz/h, for the isotope's tabulated quadrupole moment Q (Stone, IAEA, INDC(NDS)-0833, 2021). A site's number counts its element's sites in the structure's order.", "Spin–orbit coupling is left out, which can move the gradients at and beside Au. In our tests it moved some heavy elements' by next to nothing, and Bi's in Bi₂Se₃ by over half.", "The gradients are those of the magnetic state, whose order, uneven filling of the orbitals or slight distortion can give a site a gradient or an asymmetry that the structure's symmetry forbids. Where it makes a site's atoms differ, the largest is given. An NQR line leaves out the hyperfine field of that order, which would split it.", "The remaining notes are on the crystal's structure and ground state.", "r²SCAN can give a metal moments that are too large, or that the real one lacks, and can choose the wrong order.", "r²SCAN puts the magnetic metals Cr, Fe and Co too low in energy beside many of their compounds, so this crystal's energy above the hull may be too high."], "caution": "Some of these results are doubtful; see the notes after them.", "values": {"sites": {"Fe1": {"Vzz_1e21_V_per_m2": 4.81, "asymmetry": 0.27}, "Fe2": {"Vzz_1e21_V_per_m2": -3.09, "asymmetry": 0.57}, "Au": {"Vzz_1e21_V_per_m2": -5.08, "asymmetry": 0.38, "Vzz_axis": "along c", "isotope": "197Au", "quadrupole_coupling_size_MHz": 67.2, "highest_NQR_line_MHz": 34.4}, "O": {"Vzz_1e21_V_per_m2": 2.97, "asymmetry": 0.45, "isotope": "17O", "quadrupole_coupling_size_MHz": 1.84, "highest_NQR_line_MHz": 0.531}}}, "structure": {"cell": {"a": 2.77, "b": 10.223, "c": 8.804}, "sites": [["Fe", "4c", 0, 0.0011, 0.25], ["Fe", "8f", 0, 0.3549, 0.528], ["Au", "4c", 0, 0.2677, 0.25], ["O", "4a", 0, 0, 0]], "relaxed_in": "r²SCAN", "starting_structure": "a calculated one from the Alexandria database"}, "ground_state": {"method": "r²SCAN", "program": "dft", "energy_above_hull_meV_per_atom": 230, "magnetic_order": "ferromagnetic"}, "notes_on_the_results": {"notes": ["By Löwdin's projections in the DFT code, Au's d orbitals hold 9.65 electrons, and dxy + dx²−y² − (dxz + dyz)/2 − dz² is +0.03, with z along the axis of Vzz. These counts move charge from anions to cations, so they compare only between sites with like neighbours, and to about 0.03 electron. A positive imbalance makes Vzz more positive, but uneven p orbitals, which aren't counted, often outweigh it.", "The gradient at Au is less sure than the known error says. Those of linear gold(I) were 11 to 38% too small, and those of square-planar gold(III) up to 1.9 mm/s off, most of all where the measured one is near zero.", "At Fe1, Fe2 and O, a coarser mesh of k-points may change the gradient by up to a quarter, or by 0.04 × 10²¹ V/m² where it is small.", "The remaining notes are on the crystal's structure and ground state.", "The crystal's relaxation began in space group C222_1 with 10 atoms in the primitive cell, and ended within 0.03 Å of the higher symmetry of space group Cmcm.", "The search of magnetic orders also led to another form, with space group Amm2 and 12.62 Å³ per atom, which is 10 meV per atom lower, and which the energy above the hull doesn't count."]}, "run_times": {"this_property": ["r²SCAN single point with electric field gradients (10 atoms, 3,200 k-points, spin-polarised): 61 s on 16 vCPUs (Intel Xeon).", "r²SCAN single point with electric field gradients on a coarser k-mesh as a check (10 atoms, 1,536 k-points, spin-polarised): 29 s on 16 vCPUs (Intel Xeon).", "r²SCAN single point (10 atoms, 800 k-points, spin-polarised): 47 s on 16 vCPUs (AMD EPYC).", "Together these used 37 vCPU-minutes."]}}